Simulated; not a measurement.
{"material": "amorphous Si₈₀Mg₂₀ oxynitride with 16% N", "nominal_atomic_percent": {"Mg": 7.5, "N": 10.0, "O": 52.5, "Si": 30.0}, "how_its_cells_were_made": "The learned potential PET-MAD-S 1.6 cooled 6 melts of about 100 atoms (starting temperature 3900 to 4300 K) at 85 to 94 K/ps, with its pressure corrected to DFT's, to 45% of their starting temperature, and then to 300 K in a few ps. VASP, in r²SCAN+rVV10 without spin, then relaxed each glass's atoms and volume at 0 K. Springs kept the hot anions from pairing. So fast a quench leaves more disorder than a real glass has, and the composition may really crystallise or unmix.", "cell": "Number 5 of 6. One cell's values scatter about the glass's.", "atoms_in_the_cell": {"Mg": 7, "N": 10, "O": 52, "Si": 30}, "structure": {"method": "A learned potential's quench, last relaxed in r²SCAN+rVV10 by our DFT code.", "cubic_cell_side_angstrom": 10.859, "positions_angstrom": {"Mg": [[7.69, 3.34, 1.23], [4.02, 0.37, 7.69], [6.99, 2.63, 8.96], [10.47, 7.13, 3.55], [6.42, 6.11, 2.22], [0.96, 5.18, 10.36], [4.29, 9.96, 0.4]], "N": [[6.2, 10.23, 1.2], [1.79, 6.85, 0.36], [3.56, 0.73, 5.73], [0.05, 9.22, 0.24], [8.29, 7.73, 10.75], [8.44, 4.14, 8.07], [9.9, 5.58, 10.11], [6.18, 8.29, 8.56], [8.41, 10.39, 10.0], [10.03, 10.67, 7.16]], "O": [[7.06, 8.32, 5.86], [4.07, 9.91, 9.13], [7.35, 6.11, 4.72], [5.11, 5.58, 3.88], [10.75, 0.9, 10.33], [4.98, 10.04, 3.8], [4.86, 2.69, 3.47], [9.89, 2.42, 6.32], [7.43, 10.4, 7.45], [1.0, 8.26, 2.64], [1.19, 3.08, 0.12], [8.53, 1.62, 8.36], [0.76, 8.22, 6.83], [2.25, 0.44, 0.14], [4.27, 6.52, 1.82], [3.2, 2.33, 9.5], [9.85, 8.71, 8.73], [5.17, 1.99, 7.9], [6.98, 1.77, 10.82], [5.17, 9.85, 6.54], [2.29, 6.06, 6.49], [3.01, 7.32, 3.86], [10.75, 2.94, 8.82], [8.64, 0.58, 1.68], [5.5, 3.76, 9.55], [9.41, 3.02, 0.44], [1.26, 10.03, 8.8], [10.72, 5.83, 7.64], [6.39, 3.76, 5.29], [6.54, 8.03, 3.15], [0.95, 0.85, 5.52], [2.92, 4.52, 3.08], [3.73, 7.2, 8.22], [5.89, 4.38, 1.22], [6.15, 1.13, 5.22], [7.45, 10.35, 3.65], [8.15, 5.45, 1.56], [2.35, 1.87, 3.54], [7.48, 2.23, 3.29], [3.83, 5.37, 10.54], [3.27, 9.07, 1.76], [9.51, 0.78, 4.37], [10.25, 6.91, 1.54], [4.38, 7.95, 10.59], [8.19, 6.7, 8.24], [5.09, 5.87, 6.42], [3.6, 4.39, 7.9], [3.45, 2.56, 1.3], [0.22, 6.23, 5.02], [9.03, 8.14, 4.06], [6.33, 6.11, 10.15], [2.19, 10.02, 4.02]], "Si": [[2.51, 8.76, 3.11], [6.53, 9.14, 7.11], [4.31, 3.13, 8.61], [7.49, 0.31, 0.47], [0.91, 10.53, 10.33], [0.13, 9.37, 7.76], [10.25, 0.92, 5.82], [2.51, 2.09, 0.08], [4.96, 0.0, 5.22], [6.2, 2.46, 4.34], [7.25, 7.25, 9.41], [9.08, 6.27, 0.53], [6.02, 5.33, 5.21], [9.34, 8.99, 10.28], [9.46, 2.89, 7.8], [3.38, 2.93, 2.89], [3.68, 5.89, 7.25], [6.25, 9.67, 2.79], [3.44, 6.8, 0.42], [7.6, 7.73, 4.47], [8.35, 0.76, 3.26], [0.67, 7.86, 1.08], [0.72, 6.57, 6.45], [5.39, 4.91, 10.67], [9.32, 5.52, 8.5], [2.29, 0.66, 4.68], [4.54, 8.37, 9.01], [3.67, 5.98, 3.24], [10.56, 2.51, 10.4], [8.69, 0.0, 8.32]]}}, "density": {"method": "The volume that VASP's r²SCAN+rVV10 gave after the learned potential's quench.", "known_error": "It was 4% from the measured density (root mean square) in 45 oxide glasses and dense films.", "g_per_cm3": 2.57}, "thermal_conductivity": {"method": "Calculated by the harmonic theory of Allen and Feldman, in r²SCAN+rVV10 without spin, by our plane-wave PAW DFT code. That relaxed the cell's atoms again at its volume, to 0.003 eV/Å, and found its force constants by perturbation theory, at 500 eV and Γ. They were interpolated to 4×4×4 wavevectors, with the long-ranged forces of the Born charges. A mode's diffusivity sums its couplings to the others by the heat flux, and we gave that sum's delta function a Gaussian's standard deviation of 1.5 meV, which is four spacings of the lower half of the modes. The modes have Bose–Einstein statistics, and the structure is frozen at every temperature. Anharmonicity, the long free paths of sound waves, any electrons' heat and a film's interfaces are left out.", "known_error": "It usually reads low, and it failed its check on films. For about 55 bulk oxide glasses at room temperature, it gave a median 0.8 of the measured value, and 0.65 to 1.1 for eight in ten. About a quarter of those were measured as diffusivities, which we multiplied by our own heat capacities. For 19 oxide and nitride films the median was 0.8 too, but that range was 0.5 to 1.6, and it predicted the changes between one laboratory's films no better than assuming none. In–Zn and In–Ga–Zn oxides read 0.45 to 0.75, and no oxide of Hf or Zr could be checked. Other temperatures are nearly unchecked, and the cold values can be much lower still, as Si₃N₄'s was at 100 K.", "at_300_k_w_per_m_k": 1.05, "along_x_y_and_z_at_300_k_w_per_m_k": [1.05, 1.13, 0.966], "by_temperature_w_per_m_k": {"100 K": 0.485, "150 K": 0.703, "200 K": 0.857, "250 K": 0.968, "300 K": 1.05, "400 K": 1.16, "500 K": 1.23, "600 K": 1.28}}, "dielectric_response": {"method": "Perturbation theory in r²SCAN+rVV10 by our DFT code, on a shifted 2×2×2 mesh, with the ions' part from the harmonic modes at Γ. One soft mode can dominate that part in a cell.", "known_error": "These weren't themselves checked against measurements. In 356 oxide cells both constants were a median 2% above those of a method in VASP, whose static constant erred by about 25% against measured oxides. That one was 1.6 to 1.8 times too high for five of nine films with much La or Zr, and only 0.4 to 0.6 of the four highest measured constants, those of Nb₂O₅, SrTa₂O₆, LaLuO₃ and a bismuth borate.", "electronic_dielectric_constant": 2.58, "static_dielectric_constant": 5.98, "mean_born_charges_e": {"Mg": 2.05, "N": -2.01, "O": -1.73, "Si": 3.19}}, "run_times": ["r²SCAN+rVV10 relaxation, perturbation theory with a field and Allen–Feldman sums in our DFT code (99 atoms): 412 s on 16 vCPUs (AMD EPYC)."]}